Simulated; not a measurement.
{"formula": "Sr3Ga3SbSi2O14", "space_group": "P321", "property": "surface energy and band edges", "of": {"face": "(1 1 -2 1)", "terminations": ["half a plane of O, with O at 0.28 Å and SiO2 at 0.79 Å beneath it as cut", "half a plane of O, with O at 0.23 Å beneath it as cut"]}, "method": {"name": "r²SCAN on a slab", "program": "dft"}, "notes": ["The cut leaves half of one plane on each side, and a face that ends in a whole plane can have very different values.", "The cut breaks 8.5 Sr–O (2.52 to 2.92 Å), 3.2 Ga–O (1.83 to 1.86 Å), 1.1 Sb–O (1.98 Å) and 1.1 Si–O (1.65 Å) bonds per nm², for the two new faces together.", "The slab's two sides differ, so its energy and stress are their means, and any pair of numbers is in the order of the terminations.", "The slab is bare and stoichiometric. A learned potential (PET-OMat) chose its cut.", "The values leave out spin–orbit coupling.", "The remaining notes are on the crystal's structure and ground state.", "The gap in r²SCAN is typically 20 to 30% too narrow, by our tests."], "caution": "Some of these results are doubtful; see the notes after them.", "structure": {"cell": {"a": 8.286, "c": 5.091}, "sites": [["Sr", "3e", 0.4324, 0, 0], ["Ga", "3f", 0.7493, 0, 0.5], ["Sb", "1a", 0, 0, 0], ["Si", "2d", "1/3", "2/3", 0.4674], ["O", "2d", "1/3", "2/3", 0.7812], ["O", "6g", 0.094, 0.2223, 0.7711], ["O", "6g", 0.1681, 0.6952, 0.3348]], "relaxed_in": "r²SCAN", "starting_structure": "a calculated one from the Materials Cloud three-dimensional crystals database, as copied in the data set Massive Atomic Diversity", "slab": {"atoms": 138, "thickness_A": 19.3, "surface_cell": {"a": 9.72, "b": 9.72, "gamma": 95.1}}}, "values": {"mean_surface_energy_J_per_m2": null, "ionisation_energy_eV": null, "electron_affinity_eV": null}, "ground_state": {"method": "r²SCAN", "program": "dft", "energy_above_hull_meV_per_atom": 0, "magnetic_order": "none"}, "notes_on_the_results": {"notes": ["As cut, the slab has an electric field inside, from a polar cut or from charge that passes between its sides, and it wasn't relaxed. Another termination of this face needn't have one. Such a field tilts a slab's levels, and makes its energy depend on its thickness. So its figures are unreliable, and none is given as a value."], "on_the_method": {"known_error": "None applies, since it gives no value."}}, "run_times": {"this_property": ["The learned potential PET-OMat, first guess at the structure, which DFT may not use (23 atoms): 8 s on 4 vCPUs (AMD EPYC).", "The learned potential PET-OMat, screening and relaxations of candidate slabs, 5 runs (at most 128 atoms): from 1.9 min (1 face) to 9.5 min (13 faces) on 16 vCPUs, summing to 20 min.", "r²SCAN relaxation in a fixed cell, 5 runs (cell with vacuum): from 44 s (46 atoms, 8 k-points, 9 steps) to 5.1 min (115 atoms, 24 k-points, 8 steps) on 16 vCPUs (AMD EPYC), summing to 9.8 min.", "r²SCAN single point, 21 runs: from 26 s (46 atoms, 12 k-points, cell with vacuum) to 10 min (138 atoms, 36 k-points, cell with vacuum) on 16 vCPUs (AMD EPYC), summing to 70 min.", "r²SCAN single point, 6 runs: from 18 s (23 atoms, 48 k-points) to 48 s (46 atoms, 6 k-points, cell with vacuum) on 4 vCPUs (AMD EPYC), summing to 3.5 min.", "r²SCAN single point with band energies (69 atoms, 12 k-points, bands at 22 k-points, cell with vacuum): 3.2 min on 16 vCPUs (AMD EPYC).", "r²SCAN single point with band energies (23 atoms, 36 k-points, bands at 1 k-point): 22 s on 4 vCPUs (AMD EPYC).", "HSE06 single point with band energies (23 atoms, 36 k-points, bands at 2 k-points): 54 s on 16 vCPUs (AMD EPYC).", "HSE06 single point (46 atoms, 6 k-points, cell with vacuum): 11 min on 16 vCPUs (AMD EPYC).", "HSE06 single point (69 atoms, 8 k-points, cell with vacuum): 59 min on 32 vCPUs (AMD EPYC).", "Together these used 62 vCPU-hours.", "These runs were for 7 cuts of its faces together."]}}